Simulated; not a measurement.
{"formula": "Ti2IrS6", "space_group": "C2/m", "property": "orbital make-up of the electronic states", "method": {"name": "r²SCAN+rVV10, with Löwdin's projections of the states", "program": "our DFT code", "known_error": "In our tests on 61 crystals, our DFT code and VASP agreed within 0.05 eV on a centre and 1 point on a share nine times in ten, but another choice of orbitals often changes a share by 10 to 60% of itself, and typically moves a centre by 0.1 eV, or by 0.3 for an early metal's d and 0.7 for a metal's p."}, "notes": ["Our DFT code projects the states on free atoms' orbitals, made orthogonal by Löwdin's method, and our own script averages over energy, so counts and shares are approximate.", "A shell's centre is the mean energy of the middle 80% of its filled states, over all its element's atoms, and its marks are the means around their 10% and 90% points. Its count includes its share of the bonds, so a formally empty shell has one too.", "Energies are from the Fermi level, and states are counted down to −12 eV, or −17 for Ti 3d and S 3p. A shell may have gaps between its marks, so its centre is a mean and needn't be a level. Weight in a distant band can pull a mark far out, and the centre too.", "Densities of states are of both spins, and are converged to about 5%, except beside narrow peaks and in dips. Those at the Fermi level are averaged over about 0.1 eV, so beside a steep edge they take in its tail.", "The rest of the states lies in shells that aren't named, such as most elements' outer s, or in no orbital, as between the atoms. Most metals' empty p shells aren't projected on, so their neighbours' counts and shares take in part of that weight.", "These states are calculated without spin–orbit coupling, which would split Ir 5d."], "values": {"filled_shells": {"Ti 3d": {"electrons_per_atom": 2.7, "centre_eV": -3.02, "lower_mark_eV": null, "upper_mark_eV": -1.0}, "Ir 5d": {"electrons_per_atom": 7.4, "centre_eV": -3.31, "lower_mark_eV": -5.6, "upper_mark_eV": -0.7}, "S 3p": {"electrons_per_atom": 4.4, "centre_eV": -3.04, "lower_mark_eV": -5.4, "upper_mark_eV": -0.9}}, "states_at_the_fermi_level_per_eV_per_atom": 0.26, "mean_states_per_eV_per_atom_in_ranges_from_the_fermi_level": {"−1.5 to 0 eV": 0.63, "−0.3 to 0 eV": 0.26, "0 to 0.3 eV": 0.3, "0 to 1.5 eV": 0.17}, "shares_at_the_fermi_level_percent": {"S 3p": 73, "Ir 5d": 17, "Ti 3d": 8, "the rest": 2}, "states_at_the_fermi_level_per_eV_per_atom_of_its_element": {"Ti 3d": 0.09, "Ir 5d": 0.39, "S 3p": 0.28}}, "structure": {"cell": {"a": 15.23, "b": 3.422, "c": 6.989, "beta": 110.09}, "sites": [["Ti", "4i", 0.3415, 0, 0.685], ["Ir", "2a", 0, 0, 0], ["S", "4i", 0.1663, 0, 0.0807], ["S", "4i", 0.1679, 0, 0.568], ["S", "4i", 0.5038, 0, 0.7647]], "relaxed_in": "r²SCAN+rVV10", "starting_structure": "a calculated one from the Alexandria database"}, "ground_state": {"method": "r²SCAN+rVV10", "program": "our DFT code", "energy_above_hull_meV_per_atom": 71, "magnetic_order": "none"}, "notes_on_the_results": {"notes": ["Part of Ti 3d lies far down, among the s bands, which pull its lower mark down to −8.3 eV, so that isn't given as a value.", "Within 1.5 eV of the Fermi level the density of states, per eV and atom and averaged over about 0.1 eV, is highest (0.84) at −1.15 eV. Unaveraged, it is under 0.002, as in a gap or a very light band, from about +0.43 to +0.68 eV."]}, "run_times": {"this_property": ["Our DFT code, r²SCAN+rVV10 single point with density of states (9 atoms, 726 k-points, 4,000-point k-mesh for the density of states): 58 s on 16 vCPUs (AMD EPYC)."]}}